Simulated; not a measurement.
{"formula": "PbMoO4", "space_group": "I4_1/a", "property": "the elastic constants, and the bulk, shear and Young's moduli", "method": {"name": "small strains, starting from the crystal as relaxed in PBEsol", "program": "our DFT code", "run_in": "PBEsol", "as_run": ["Our DFT code strained the relaxed crystal, in PBEsol."], "in_general": "The cell is strained slightly along each independent direction, its atoms are relaxed, and the elastic constants are read from the stresses, in the ground state's own method and magnetic order. The moduli are Hill's means for a dense polycrystal at 0 K. They say how a perfect crystal gives at first, and nothing of when it yields or breaks. Our DFT code, VASP or ABINIT gives the forces and stresses, and our own scripts fit the constants to them. Outside our DFT code they also relax the atoms, and they correct VASP's stress for its cutoff."}, "notes": ["Our DFT code strained the relaxed crystal, in PBEsol."], "values": {"bulk_modulus_in_GPa": 74, "shear_modulus_in_GPa": 26, "Young's_modulus_in_GPa": 70}, "structure": {"origin_choice": 2, "cell": {"a": 5.428, "c": 11.986}, "sites": [["Pb", "4a", 0, 0.25, 0.125], ["Mo", "4b", 0, 0.25, 0.625], ["O", "16f", 0.1408, 0.0161, 0.7069]], "relaxed_in": "PBEsol", "starting_structure": "a measured one from the Crystallography Open Database"}, "notes_on_the_results": {"notes": ["Elastic constants in GPa (atoms relaxed under strains of about 1%, x along a and y in the plane of a and b): C₁₁ = 113, C₁₂ = 69.5, C₁₃ = 54.0, C₃₃ = 95.6, C₄₄ = 25.5, C₆₆ = 40.2, C₁₆ = −12.5.", "A polycrystal, by Hill's mean: bulk modulus 74.4 GPa, shear modulus 26.1 GPa, Young's modulus 70.2 GPa, Poisson's ratio 0.34."]}, "run_times": {"this_calculation": ["Our DFT code, PBEsol relaxation in a fixed cell for the elastic constants, 4 runs (12 atoms, 128 k-points): from 17 s (6 steps) to 61 s (7 steps) on 16 vCPUs (Intel Xeon), summing to 2.3 min.", "Our DFT code, PBEsol relaxation in a fixed cell for the elastic constants (12 atoms, 128 k-points, 1 step): 4 s on 4 vCPUs (Intel Xeon).", "Together these used 37 vCPU-minutes."]}}